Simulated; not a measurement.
{"formula": "Na3ErV2O8", "space_group": "P2_1/c", "property": "Bader charges", "method": {"name": "r²SCAN, with Bader's analysis of the density", "program": "our DFT code", "known_error": "In our tests on ten compounds of lanthanides with 4f in the core, our DFT code's charge on the lanthanide was 0.03 to 0.08 e higher than VASP's, and no other element's differed by more."}, "notes": ["Sites are numbered by element in the order of the structure's list, and are given only where an element's atoms differ by 0.05 e or more.", "A Bader charge is not an oxidation state: in a salt it's usually smaller, and in an alloy it also counts how the atoms share the space.", "Our own script averages the atoms' charges, and gives any maximum of the density on a bond between two like atoms of a non-metal or metalloid to those atoms.", "The remaining notes are on the crystal's structure and ground state.", "Er is calculated as trivalent, with its 4f electrons held in the core, so their moment and levels are left out. Its PAW file is pslibrary's, regenerated with an added f projector that was set by agreement with VASP.", "The gap in r²SCAN is usually too narrow, but the 4f levels that are left out, above all Pr's and Tb's, can really lie inside a wide gap, and make the real one narrower still."], "values": {"mean_charges_e": {"Na": 0.89, "Er": 2.26, "V": 2.25, "O": -1.18}, "charges_of_unlike_sites_e": {"O1": -1.19, "O2": -1.23, "O3": -1.08, "O4": -1.21}, "mean_basin_volumes_Å3": {"Na": 8.7, "Er": 12.8, "V": 7.5, "O": 16.9}}, "structure": {"cell": {"a": 5.466, "b": 9.702, "c": 8.77, "beta": 125.48}, "sites": [["Na", "2a", 0, 0, 0], ["Na", "4e", 0.3013, 0.1416, 0.793], ["Er", "2d", 0.5, 0, 0.5], ["V", "4e", 0.2063, 0.6824, 0.2227], ["O", "4e", 0.1373, 0.1309, 0.4705], ["O", "4e", 0.1957, 0.6418, 0.758], ["O", "4e", 0.2658, 0.5986, 0.4064], ["O", "4e", 0.4897, 0.6379, 0.199]], "relaxed_in": "r²SCAN", "starting_structure": "a calculated one from the Materials Project"}, "ground_state": {"method": "r²SCAN", "program": "our DFT code", "energy_above_hull_meV_per_atom": 0, "magnetic_order_without_4f_moments": "none"}, "run_times": {"this_property": ["Our DFT code, r²SCAN single point with Bader charges (28 atoms, 108 k-points): 18 s on 16 vCPUs (AMD EPYC)."]}}